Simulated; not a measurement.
{"formula": "Sc5AsTe5", "space_group": "C2/m", "property": "relaxed structure and formation energy", "method": {"name": "r²SCAN+rVV10", "program": "dft", "known_error": "On compounds with a large volume per atom in our tests, it missed measured formation enthalpies by 0.06 eV per atom and volumes by 1.7% on average. Its competing phases and elements may have used any of our builds. Put on one zero, their energies agreed within 0.13 meV per atom in nine of ten, but about one magnetic run in fifty ended in another state."}, "notes": ["A learned potential took the relaxation's first steps, and DFT finished it. No distortion of lower symmetry was looked for, except any that an order of spins or orbitals brings, so the crystal may be unstable against one.", "The values with spin–orbit coupling rest on a further run, with no atom moved. All the others leave it out.", "The hull is built from a list of measured and predicted phases of these elements, in the same method. Most of those were relaxed by a learned potential and then loosely by DFT, which in a few left the potential's cell as it was.", "In our tests the cohesive energies of 22 transition metals missed by 0.4 eV per atom on average, and a compound carries its elements' errors in proportion.", "The states at the Fermi level are averaged over about 0.1 eV.", "A label such as Sc1 counts that element's sites, in the structure's order.", "The formation energy is relative to hcp Sc (ferromagnetic in r²SCAN+rVV10, unlike the real metal; the moments lower that metal by about 40 meV per Sc atom), grey As and trigonal Te.", "Our list of phases has no other structure of this formula, so none was compared."], "structure": {"cell": {"a": 12.867, "b": 5.78, "c": 8.125, "beta": 108.64}, "sites": [["Sc", "2a", 0, 0, 0], ["Sc", "4i", 0.3434, 0, 0.1582], ["Sc", "4i", 0.3462, 0, 0.6857], ["As", "2b", 0, 0.5, 0], ["Te", "2d", 0, 0.5, 0.5], ["Te", "4i", 0.1644, 0, 0.8254], ["Te", "4i", 0.1709, 0, 0.3358]], "relaxed_in": "r²SCAN+rVV10", "before_relaxation": {"source": "a calculated one from the Alexandria database", "space_group": "C2/m", "cell": {"a": 12.914, "b": 5.82, "c": 8.166, "beta": 108.76}, "sites": [["Sc", "2a", 0, 0, 0], ["Sc", "4i", 0.3424, 0, 0.1569], ["Sc", "4i", 0.3459, 0, 0.6857], ["As", "2b", 0, 0.5, 0], ["Te", "2d", 0, 0.5, 0.5], ["Te", "4i", 0.1634, 0, 0.8235], ["Te", "4i", 0.1709, 0, 0.3361]]}}, "values": {"formation_energy_eV_per_atom": -1.452, "energy_above_hull_meV_per_atom": 44, "cohesive_energy_eV_per_atom": 4.78, "band_gap_eV": 0.0, "states_at_fermi_level_per_eV_per_atom": 0.43, "unenhanced_sommerfeld_coefficient_mJ_per_K2_per_mol_of_atoms": 1.01, "density_g_per_cm3": 5.44, "volume_Å3_per_atom": 26.03, "magnetic_order": "none", "formation_energy_with_spin_orbit_eV_per_atom": -1.445, "band_gap_with_spin_orbit_eV": 0.0, "states_at_fermi_level_with_spin_orbit_per_eV_per_atom": 0.43, "dimensions_of_bonding": 3, "is_polar": false, "nearest_neighbours_Å": {"Sc–As": 2.68, "Sc–Te": 2.85}, "neighbours": {"Sc1": "2 As at 2.89 Å and 4 Te (2 at 2.90 and 2 at 2.91 Å) [ScAs₂Te₄ octahedron]", "Sc2 and Sc3": "1 As at 2.68 to 2.71 Å and 5 Te at 2.85 to 3.01 Å [ScAsTe₅ octahedron, angles 85 to 94°]", "As": "6 Sc (2 at 2.68, 2 at 2.71 and 2 at 2.89 Å)", "Te1": "4 Sc (2 at 2.85 and 2 at 2.86 Å)", "Te2": "5 Sc (3 at 2.90, 1 at 2.91 and 1 at 2.94 Å)", "Te3": "5 Sc (2 at 2.90, 1 at 2.91 and 2 at 3.01 Å)"}, "shortest_distances_of_other_pairs_Å": {"Sc–Sc": 3.78}, "lowest_mixture_of_other_formulas": [{"formula": "Sc3Te4", "space_group": "Pbam", "share_of_atoms": 0.636, "formation_energy_eV_per_atom": -1.455, "structure_is_by_analogy": true}, {"formula": "Sc2AsTe", "space_group": "P6_3/mmc", "share_of_atoms": 0.364, "formation_energy_eV_per_atom": -1.569, "structure_is_by_analogy": true}], "energy_above_that_mixture_meV_per_atom": 44}, "notes_on_the_results": {"notes": ["Through its 2 As and 4 Te, Sc1 shares edges with 10 Sc, and corners with 6 Sc (Sc–As/Te–Sc 174 to 180°). Through its 1 As and 5 Te, Sc2 shares edges with 10 Sc, and corners with 4 Sc (Sc–As/Te–Sc 172 to 180°). Through its 1 As and 5 Te, Sc3 shares edges with 9 Sc, and corners with 6 Sc (Sc–As/Te–Sc 171 to 180°).", "The relaxed crystal is itself among the listed phases, one from Alexandria.", "No lower state came from starting with parallel spins."]}, "run_times": {"relaxation_and_ground_state": ["r²SCAN+rVV10 single point, 2 runs (11 atoms): 17 s (120 k-points, light settings) and 18 s (36 k-points, spin-polarised) on 4 vCPUs (AMD EPYC).", "r²SCAN+rVV10 single point, 3 runs (11 atoms): from 9 s (120 k-points, spin-polarised, light settings) to 12 s (288 k-points) on 16 vCPUs (AMD EPYC), summing to 32 s.", "r²SCAN+rVV10 relaxation (11 atoms, 135 k-points, 5 steps): 16 s on 16 vCPUs (AMD EPYC).", "r²SCAN+rVV10 single point with band energies (11 atoms, 200 k-points, bands at 236 k-points): 20 s on 16 vCPUs (AMD EPYC).", "r²SCAN+rVV10 single point with density of states (11 atoms, 75 k-points, 600-point k-mesh for the density of states): 14 s on 16 vCPUs (AMD EPYC).", "r²SCAN+rVV10+SOC single point with density of states (11 atoms, 75 k-points, 600-point k-mesh for the density of states): 48 s on 16 vCPUs (AMD EPYC).", "Together these used 37 vCPU-minutes."]}}